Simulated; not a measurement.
{"formula": "Rb2Ge2S5", "space_group": "C2/c", "property": "phonon spectrum", "method": {"name": "harmonic phonons by finite displacements in r²SCAN+rVV10", "program": "The DFT code for the forces and phonopy 4.13 for the interpolation, with our own scripts for the force constants and sums", "known_error": "In our tests of r²SCAN on insulators without moments, the highest optical frequency at Γ, without any longitudinal shift, was typically 1.3% from the measured one (91 crystals) and the entropy at 298 K 1.2% (62), with nine in ten within about 6 and 4%, but one soft polar mode was 30% too low."}, "notes": ["The force constants are from frozen waves at 6 distinct wavevectors, on a superlattice that is at least 18 Å across.", "The LO–TO splitting is from Born charges and ε∞ found by perturbation theory with r²SCAN.", "The optical frequencies at Γ are without the shift of the longitudinal modes.", "The sums over the modes are given whether or not the crystal survives to each temperature, and leave out anharmonicity and thermal expansion.", "An instability between the calculated wavevectors could be missed, as could a weak one to a uniform strain.", "The Debye temperature is that of a Debye spectrum with the same mean frequency, and can lie far from the usual one, which rests on the sound waves.", "The dispersion's lines are in the reciprocal axes of the conventional cell, and run from Γ up to the wave that doubles the primitive cell. A point with * is interpolated, which is least sure for the lowest branches, and can make a real mode imaginary. At ζ = 0 the longitudinal modes have their shift for that direction. Only the lowest and the highest modes are listed, and … stands for the rest.", "Wavevectors q are in the reciprocal axes of the conventional cell.", "The remaining notes are on the crystal's structure and ground state.", "The gap in r²SCAN+rVV10 is typically 20 to 30% too narrow, by our tests."], "structure": {"cell": {"a": 15.315, "b": 15.375, "c": 9.082, "beta": 106.94}, "sites": [["Rb", "8f", 0.1345, 0.0716, 0.1314], ["Rb", "8f", 0.1555, 0.3646, 0.3801], ["Ge", "8f", 0.0673, 0.2035, 0.6177], ["Ge", "8f", 0.1074, 0.3733, 0.9065], ["S", "4e", 0, 0.542, 0.25], ["S", "4e", 0, 0.8847, 0.25], ["S", "8f", 0.0422, 0.2847, 0.0414], ["S", "8f", 0.1201, 0.1261, 0.4703], ["S", "8f", 0.1753, 0.2876, 0.7691], ["S", "8f", 0.2092, 0.4483, 0.0632]], "relaxed_in": "r²SCAN+rVV10", "starting_structure": "a calculated one from the Materials Project"}, "values": {"has_imaginary_modes": false, "highest_frequency_cm-1": 481, "optical_frequencies_at_gamma_cm-1": [30, 34, 36, 37, 39, 39, 42, 49, 51, 54, 54, 55, 58, 60, 60, 64, 66, 67, 68, 70, 70, 71, 72, 75, 75, 76, 78, 78, 81, 86, 87, 89, 92, 98, 103, 109, 112, 115, 117, 117, 118, 119, 122, 131, 132, 133, 135, 135, 136, 136, 140, 144, 145, 148, 148, 148, 148, 149, 150, 151, 153, 156, 158, 160, 161, 188, 191, 191, 193, 198, 200, 202, 206, 336, 337, 337, 337, 343, 343, 344, 344, 356, 357, 357, 357, 364, 364, 371, 373, 379, 379, 381, 381, 392, 393, 394, 397, 455, 458, 458, 459, 465, 470, 474, 478], "highest_longitudinal_frequency_at_gamma_cm-1": 481, "frequencies_at_zone_boundary_cm-1": {"q = (1/2, 1/2, 0)": [19, 20, 24, 25, 32, 36, 40, 40, 43, 45, 49, 52, 52, 54, 54, 56, 59, 63, 64, 64, 66, 67, 67, 68, 68, 71, 74, 74, 76, 81, 84, 84, 86, 86, 87, 93, 101, 103, 109, 113, 115, 115, 117, 119, 121, 121, 128, 131, 132, 132, 137, 137, 140, 140, 145, 146, 147, 147, 149, 150, 150, 151, 152, 153, 156, 158, 160, 162, 189, 189, 191, 191, 199, 201, 205, 205, 336, 337, 337, 337, 343, 343, 344, 345, 356, 357, 357, 357, 364, 364, 371, 373, 378, 379, 379, 382, 393, 394, 399, 406, 456, 457, 460, 465, 470, 470, 475, 478], "q = (1/2, 1/2, 1/2)": [21, 26, 27, 33, 37, 38, 41, 41, 44, 49, 50, 50, 50, 53, 53, 55, 57, 58, 62, 62, 64, 66, 70, 71, 72, 74, 75, 77, 78, 79, 80, 81, 84, 87, 92, 92, 101, 102, 110, 112, 115, 115, 117, 117, 120, 121, 129, 131, 133, 135, 136, 137, 138, 141, 144, 145, 145, 147, 147, 149, 149, 151, 151, 153, 157, 158, 160, 160, 190, 191, 191, 193, 199, 200, 203, 206, 336, 336, 337, 337, 343, 344, 344, 345, 356, 357, 357, 357, 364, 364, 370, 371, 379, 381, 382, 387, 392, 392, 398, 400, 456, 457, 459, 463, 469, 471, 475, 479], "q = (1, 0, 0)": [22, 24, 29, 33, 33, 34, 40, 41, 48, 50, 51, 52, 54, 54, 55, 58, 61, 63, 63, 63, 63, 64, 66, 68, 68, 70, 70, 73, 73, 80, 81, 84, 87, 87, 92, 94, 101, 105, 110, 111, 114, 115, 118, 119, 122, 123, 129, 130, 131, 132, 133, 133, 142, 144, 146, 146, 147, 148, 149, 149, 149, 151, 152, 152, 158, 158, 161, 162, 189, 190, 190, 190, 198, 201, 202, 206, 336, 337, 337, 337, 342, 342, 344, 345, 356, 357, 358, 358, 364, 364, 370, 374, 377, 379, 380, 382, 390, 391, 405, 408, 456, 457, 464, 467, 468, 469, 475, 475], "q = (0, 0, 1/2)": [25, 25, 27, 27, 35, 35, 37, 37, 44, 44, 48, 48, 53, 53, 55, 55, 58, 58, 66, 66, 66, 66, 68, 68, 74, 74, 76, 76, 79, 79, 81, 81, 82, 82, 93, 93, 100, 100, 110, 110, 116, 116, 118, 118, 120, 120, 131, 131, 136, 136, 136, 136, 138, 138, 145, 145, 146, 146, 149, 149, 150, 150, 151, 151, 157, 157, 160, 160, 191, 191, 192, 192, 199, 199, 205, 205, 336, 336, 337, 337, 344, 344, 344, 344, 356, 356, 357, 357, 364, 364, 370, 370, 380, 380, 386, 386, 392, 392, 397, 397, 456, 456, 459, 459, 469, 469, 480, 480], "q = (1, 0, 1/2)": [28, 28, 32, 32, 40, 40, 41, 41, 51, 51, 51, 51, 53, 53, 53, 53, 56, 56, 58, 58, 62, 62, 69, 69, 76, 76, 78, 78, 79, 79, 81, 81, 86, 86, 91, 91, 103, 103, 112, 112, 115, 115, 116, 116, 122, 122, 131, 131, 132, 132, 134, 134, 141, 141, 143, 143, 147, 147, 148, 148, 150, 150, 152, 152, 159, 159, 160, 160, 190, 190, 191, 191, 199, 199, 205, 205, 336, 336, 337, 337, 343, 343, 344, 344, 356, 356, 357, 357, 364, 364, 370, 370, 379, 379, 386, 386, 395, 395, 397, 397, 456, 456, 464, 464, 470, 470, 475, 475]}, "dispersion_cm-1": {"(ζ, 0, 0)": {"ζ = 0": [0, 0, 0, 30, 34, 36, 37, 39, 40, 42, 49, 51, 54, 55, 55, 58, 60, "…", 465, 468, 470, 474, 478], "ζ = 1/2*": [16, 20, 25, 29, 31, 35, 37, 41, 43, 44, 48, 51, 54, 55, 56, "…", 466, 468, 470, 475, 477], "ζ = 1": [22, 24, 29, 33, 33, 34, 40, 41, 48, 50, 51, 52, 54, 55, 55, "…", 467, 468, 469, 475, 475]}, "(0, ζ, 0)": {"ζ = 0": [0, 0, 0, 30, 34, 37, 38, 39, 39, 42, 49, 51, 54, 54, 55, 58, 60, 61, "…", 465, 469, 470, 474, 480], "ζ = 1/2*": [15, 18, 26, 28, 33, 35, 37, 43, 44, 44, 49, 53, 53, 54, 54, "…", 466, 469, 470, 474, 478], "ζ = 1": [22, 24, 29, 33, 33, 34, 40, 41, 48, 50, 51, 52, 54, 55, 55, "…", 467, 468, 469, 475, 475]}, "(0, 0, ζ)": {"ζ = 0": [0, 0, 0, 30, 34, 36, 37, 39, 39, 42, 49, 51, 54, 54, 55, 58, 60, "…", 459, 465, 474, 478, 480], "ζ = 1/4*": [13, 14, 27, 32, 34, 35, 37, 37, 41, 42, 46, 49, 52, 53, 55, "…", 459, 466, 472, 479, 480], "ζ = 1/2": [25, 25, 27, 27, 35, 35, 37, 37, 44, 44, 48, 48, 53, 53, 55, 55, 58, 58, 66, 66, 66, 66, 68, 68, 74, 74, 76, 76, 79, 79, "…", 397, 397, 456, 456, 459, 459, 469, 469, 480, 480]}}, "density_of_states": {"bin_width_cm-1": 25, "percent_of_modes": [2, 9, 14, 9, 9, 14, 7, 5, 2, 0, 0, 0, 0, 7, 7, 7, 1, 0, 6, 1]}, "mean_frequency_cm-1": 190, "mean_frequency_by_element_cm-1": {"Rb": 68, "Ge": 210, "S": 231}, "debye_temperature_of_the_mean_frequency_K": 364, "widest_gap_cm-1": 130, "branch_groups": [{"branches": 68, "range_cm-1": [0, 162], "kinetic_energy_percent": {"S": 45, "Rb": 35, "Ge": 20}}, {"branches": 8, "range_cm-1": [188, 206], "kinetic_energy_percent": {"S": 64, "Ge": 35}}, {"branches": 8, "range_cm-1": [336, 345], "kinetic_energy_percent": {"S": 91}}, {"branches": 16, "range_cm-1": [356, 408], "kinetic_energy_percent": {"S": 71, "Ge": 29}}, {"branches": 8, "range_cm-1": [455, 481], "kinetic_energy_percent": {"S": 70, "Ge": 30}}], "zero_point_energy_meV_per_atom": 35.3, "vibrational_free_energy_meV_per_atom": {"50 K": 34, "100 K": 29, "200 K": 6, "298 K": -26, "600 K": -167, "1000 K": -412}, "vibrational_entropy_J_per_K_mol_atoms": {"50 K": 6.3, "100 K": 14.7, "200 K": 27.2, "298 K": 35.8, "600 K": 52.4, "1000 K": 64.9}, "isochoric_heat_capacity_J_per_K_mol_atoms": {"50 K": 9.1, "100 K": 15.1, "200 K": 20.6, "298 K": 22.6, "600 K": 24.3, "1000 K": 24.7}, "isochoric_specific_heat_at_298_K_J_per_g_K": 0.428, "mean_on_site_force_constant_N_per_m": {"Rb": 28, "Ge": 274, "S": 135}, "rms_displacement_along_one_axis_at_298_K_Å": {"Rb": 0.18, "Ge": 0.136, "S": 0.16}, "rms_displacement_along_one_axis_at_0_K_Å": {"Rb": 0.059, "Ge": 0.046, "S": 0.062}, "rms_displacement_by_axis_at_298_K_Å": {"Rb": {"a": 0.187, "b": 0.188, "c": 0.167}, "Ge": {"a": 0.135, "b": 0.134, "c": 0.137}, "S": {"a": 0.16, "b": 0.159, "c": 0.16}}}, "ground_state": {"method": "r²SCAN+rVV10", "program": "dft", "energy_above_hull_meV_per_atom": 0, "magnetic_order": "none"}, "notes_on_the_results": {"notes": ["The zone's boundary is listed only where a wave doubles the cell. The softest mode there has 39% of its kinetic energy on Rb, 33% on S and 28% on Ge. S moves furthest."]}, "run_times": {"this_property": ["r²SCAN+rVV10 single point, 247 runs: from 13 s (36 atoms, 24 k-points) to 2.2 min (72 atoms, 12 k-points) on 16 vCPUs, summing to 3.1 h.", "r²SCAN DFPT permittivity and Born charges with their ground state (36 atoms, 18 k-points, further k-points of its own for the field's response): 33 s on 16 vCPUs (AMD EPYC).", "phonopy, phonon spectrum and thermal properties from given force constants (36 atoms): 24 s on 4 vCPUs (Intel Xeon).", "phonopy, phonon density of states from given force constants (36 atoms): 4 s on 4 vCPUs (Intel Xeon).", "phonopy, phonon dispersion from given force constants (36 atoms): 2 s on 4 vCPUs (Intel Xeon).", "Together these used 49 vCPU-hours."]}}